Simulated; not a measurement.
{"formula": "Ti2AuN", "space_group": "R-3m", "property": "relaxed structure and formation energy", "method": {"name": "r²SCAN", "program": "our DFT code", "known_error": "On compounds other than oxides and halides in our tests, it missed measured formation enthalpies by 0.06 eV per atom and volumes by 1.6% on average. Its competing phases and elements may have used any of our builds. Put on one zero, their energies agreed within 0.13 meV per atom in nine of ten, but about one magnetic run in fifty ended in another state."}, "notes": ["A learned potential took the relaxation's first steps, and DFT finished it. No distortion of lower symmetry was looked for, except any that an order of spins or orbitals brings, so the crystal may be unstable against one.", "The values with spin–orbit coupling rest on a further run, with no atom moved. All the others leave it out. In our tests on six compounds, our DFT code and VASP differed by 0.01 eV per atom on average in the coupling's effect on the formation energy.", "The hull is built from a list of measured and predicted phases of these elements, in the same method. Most of those were relaxed by a learned potential and then loosely by DFT, which in a few left the potential's cell as it was.", "In our tests the cohesive energies of 22 transition metals missed by 0.4 eV per atom on average, and a compound carries its elements' errors in proportion.", "The states at the Fermi level are averaged over about 0.1 eV.", "The formation energy is relative to ω-Ti (lower in r²SCAN than its usual form), fcc Au and N₂ molecules."], "values": {"formation_energy_eV_per_atom": -1.218, "energy_above_hull_meV_per_atom": 42, "cohesive_energy_eV_per_atom": 5.61, "band_gap_eV": 0.0, "states_at_fermi_level_per_eV_per_atom": 0.26, "unenhanced_sommerfeld_coefficient_mJ_per_K2_per_mol_of_atoms": 0.62, "density_g_per_cm3": 9.51, "volume_Å3_per_atom": 13.4, "magnetic_order": "none", "formation_energy_with_spin_orbit_eV_per_atom": -1.232, "band_gap_with_spin_orbit_eV": 0.0, "states_at_fermi_level_with_spin_orbit_per_eV_per_atom": 0.27, "dimensions_of_bonding": 3, "is_polar": false, "nearest_neighbours_Å": {"Ti–N": 2.08, "Ti–Au": 2.84}, "neighbours": {"Ti": "3 N at 2.08 Å, 3 Au at 2.84 Å and 9 Ti (3 at 2.85 and 6 at 3.03 Å)", "Au": "6 Ti at 2.84 Å and 6 Au at 3.03 Å [cuboctahedron]", "N": "6 Ti at 2.08 Å [NTi₆ octahedron, angles 86 to 94°]"}, "lowest_mixture_of_other_formulas": [{"formula": "Ti6N5", "space_group": "C2/m", "share_of_atoms": 0.423, "formation_energy_eV_per_atom": -1.854, "structure_is_from": "Alexandria"}, {"formula": "Ti3AuN", "space_group": "Pm-3m", "share_of_atoms": 0.288, "formation_energy_eV_per_atom": -1.138, "structure_is_from": "Alexandria"}, {"formula": "TiAu2", "space_group": "Cmcm", "share_of_atoms": 0.288, "formation_energy_eV_per_atom": -0.489, "structure_is_from": "our own calculations"}], "energy_above_that_mixture_meV_per_atom": 36}, "structure": {"cell": {"a": 3.032, "c": 20.189}, "sites": [["Ti", "6c", 0, 0, 0.2223], ["Au", "3a", 0, 0, 0], ["N", "3b", 0, 0, 0.5]], "relaxed_in": "r²SCAN", "before_relaxation": {"source": "a calculated one from the Alexandria database", "space_group": "R-3m", "cell": {"a": 3.051, "c": 20.338}, "sites": [["Ti", "6c", 0, 0, 0.222], ["Au", "3a", 0, 0, 0], ["N", "3b", 0, 0, 0.5]]}}, "notes_on_the_results": {"notes": ["Through its 3 N, Ti shares edges with 3 Ti, and corners with 9 Ti (Ti–N–Ti 94 to 180°). That count leaves out Au.", "The crystal lies 42 meV per atom above another structure of this formula, one from Alexandria in space group Cmcm. That structure has a formation energy of −1.259 eV per atom and 13.3 Å³ per atom, and is listed with 8 atoms in its primitive cell. On its own mesh of k-points, that structure's gap is zero in r²SCAN.", "No lower state came from starting with parallel spins.", "It has no gap, as the valence and conduction bands overlap, by at least 0.41 eV.", "With spin–orbit coupling it has no gap, as the valence and conduction bands overlap by at least 0.37 eV. Without it there is none, as they overlap by at least 0.41 eV. The two overlaps come from different k-points, so a change in them needn't all be the coupling's."]}, "run_times": {"relaxation_and_ground_state": ["The learned potential PET-MAD, first guess at the structure, which DFT may not use (4 atoms): 12 s on 4 vCPUs (AMD EPYC).", "Our DFT code, r²SCAN single point, 4 runs (4 atoms): from 7 s (722 k-points, light settings) to 10 s (722 k-points, spin-polarised, light settings) on 4 vCPUs (Intel Xeon), summing to 35 s.", "Our DFT code, r²SCAN relaxation (4 atoms, 784 k-points, 5 steps): 15 s on 4 vCPUs (Intel Xeon).", "Our DFT code, r²SCAN relaxation (4 atoms, 4,624 k-points, 5 steps): 36 s on 16 vCPUs (Intel Xeon).", "Our DFT code, r²SCAN single point with band energies, 3 runs (4 atoms, 1,024 k-points): from 11 s (bands at 43 k-points) to 17 s (bands at 438 k-points) on 4 vCPUs (Intel Xeon), summing to 39 s.", "Our DFT code, r²SCAN single point with band energies (4 atoms, 1,024 k-points, bands at 1,365 k-points): 13 s on 16 vCPUs (Intel Xeon).", "Our DFT code, r²SCAN single point with density of states (4 atoms, 2,700 k-points): 21 s on 4 vCPUs (Intel Xeon).", "Our DFT code, r²SCAN+SOC single point with density of states (4 atoms, 2,700 k-points): 13 s on 16 vCPUs (Intel Xeon).", "Our DFT code, r²SCAN+SOC single point with band energies (4 atoms, 2,700 k-points, bands at 11 k-points): 14 s on 16 vCPUs (Intel Xeon).", "Together these used 28 vCPU-minutes."]}}